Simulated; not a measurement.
{"formula": "ZrPdCuIn", "space_group": "F-43m", "property": "Bader charges", "method": {"name": "r²SCAN, with Bader's analysis of the density", "program": "our DFT code", "known_error": "In our tests on over 100 crystals, our DFT code's and VASP's mean charges of an element differed by 0.01 e in the median, and by about 0.3 e at most, in perchlorates, where our DFT code's match a calculation with all the electrons."}, "notes": ["A Bader charge is not an oxidation state: in a salt it's usually smaller, and in an alloy it also counts how the atoms share the space.", "Our own script averages the atoms' charges, and gives any maximum of the density on a bond between two like atoms of a non-metal or metalloid to those atoms.", "Electrons between the atoms, as in an electride, count as an atom's unless the density has a maximum there."], "values": {"mean_charges_e": {"Zr": 1.58, "Pd": -1.17, "Cu": -0.52, "In": 0.11}, "mean_basin_volumes_Å3": {"Zr": 14.1, "Pd": 20.4, "Cu": 15.6, "In": 18.3}}, "structure": {"cell": {"a": 6.493}, "sites": [["Zr", "4a", 0, 0, 0], ["Pd", "4c", 0.25, 0.25, 0.25], ["Cu", "4d", 0.75, 0.75, 0.75], ["In", "4b", 0.5, 0.5, 0.5]], "relaxed_in": "r²SCAN", "starting_structure": "a calculated one from the Alexandria database"}, "ground_state": {"method": "r²SCAN", "program": "our DFT code", "energy_above_hull_meV_per_atom": 0, "magnetic_order": "none"}, "run_times": {"this_property": ["Our DFT code, r²SCAN single point with Bader charges (4 atoms, 15×15×15 k-mesh): 17 s on 4 vCPUs (AMD EPYC)."]}}